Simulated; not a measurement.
{"formula": "Cu[B(OH)4]Cl", "space_group": "P4/n", "property": "effective masses", "method": {"name": "r²SCAN without spin–orbit coupling or phonons, as the bare bands' conductivity masses, averaged over each edge's carriers at 300 K", "program": "The DFT code and BoltzTraP2 26.3.1", "known_error": "We have no test on magnets or on bands as narrow as its electrons', whose masses depend strongly on the functional, and whose real carriers often hop as small polarons."}, "notes": ["A carrier's mass is the harmonic mean over directions.", "The distance to the next band is the least at one k-point, among the states within 0.1 eV of the edge.", "The masses are averaged over magnetic domains.", "The moments are held in their order, which a real crystal may have lost at 300 K. Another order, even of nearly the same energy, can halve or double a heavy mass.", "Values are capped at 50 mₑ. A heavier mass is only rough, and the interpolation's noise can make it far too light.", "The remaining notes are on the crystal's structure and ground state.", "r²SCAN can choose the wrong magnetic order, or give one to a crystal that really has none."], "caution": "Some of these results are doubtful; see the notes after them.", "structure": {"origin_choice": 2, "cell": {"a": 6.131, "c": 5.672}, "sites": [["Cu", "2c", 0.25, 0.25, 0.1275], ["H", "8g", 0.0651, 0.5941, 0.245], ["B", "2a", 0.25, 0.75, 0], ["O", "8g", 0.0632, 0.8056, 0.8496], ["Cl", "2c", 0.25, 0.25, 0.6426]], "relaxed_in": "r²SCAN", "starting_structure": "a measured one from the Crystallography Open Database"}, "values": {"electron_mass_mₑ": 33, "electron_masses_by_direction_mₑ": {"in the ab plane": 22, "along c": "over 50"}, "electron_density_of_states_mass_mₑ": 18, "effective_density_of_conduction_states_at_300_K_per_cm3": 1.9e+21, "distance_to_the_next_conduction_band_of_its_spin_eV": 0.0, "hole_mass_mₑ": 2.0, "hole_masses_by_direction_mₑ": {"in the ab plane": 12, "along c": 0.75}, "hole_density_of_states_mass_mₑ": 6.5, "effective_density_of_valence_states_at_300_K_per_cm3": 4.2e+20, "distance_to_the_next_valence_band_of_its_spin_eV": 0.0}, "ground_state": {"method": "r²SCAN", "program": "dft", "energy_above_hull_meV_per_atom": 3, "magnetic_order": "antiferromagnetic"}, "notes_on_the_results": {"notes": ["Electrons: 21.8 mₑ in the ab plane and 4700 along c, with a harmonic mean of 32.6. Their density-of-states mass, with all bands and valleys, is 18.1 mₑ. At the edge's own wavevector, the next band of its spin lies 0.09 eV higher. Among the states within 0.1 eV of the edge, that vertical distance falls to zero.", "Two bands of one spin meet at the valence top.", "The gap of these bands, 1.48 eV, is well under HSE06's, 4.03, but HSE06 can overstate the gaps of such compounds, so either may be the nearer.", "The magnetic cell is twice as large as the crystal's primitive cell. That folds the bands, so the next band can be the same one, brought from another wavevector.", "The remaining notes are on the crystal's structure and ground state.", "Without a U, the gap in r²SCAN of a compound with moments on an open d shell can be several times too narrow."]}, "run_times": {"this_property": ["r²SCAN single point with band energies, 6 runs (44 atoms, 108 k-points, spin-polarised): from 24 s (bands at 1 k-point) to 1.9 min (bands at 320 k-points) on 16 vCPUs, summing to 7.5 min.", "BoltzTraP2, band interpolation and Boltzmann transport (44 atoms, 8 bands, 531 irreducible k-points): 5 s on 4 vCPUs (AMD EPYC).", "Together these used 2.0 vCPU-hours."]}}